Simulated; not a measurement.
{"formula": "Nb3Sn", "space_group": "Pm-3n", "property": "relaxed structure and formation energy", "method": {"name": "r²SCAN", "program": "dft", "known_error": "On alloys and other crystals with few anions or none in our tests, it missed measured formation enthalpies by 0.05 eV per atom and volumes by 1.5% on average. Its competing phases and elements may have used one too. Put on one zero, their energies agreed within 0.13 meV per atom in nine of ten, but about one magnetic run in fifty ended in another state."}, "notes": ["A learned potential took the relaxation's first steps, and DFT finished it. No distortion of lower symmetry was looked for, except any that an order of spins or orbitals brings, so the crystal may be unstable against one.", "The values with spin–orbit coupling rest on a further run, with no atom moved and the spins started along c. All the others leave it out.", "The hull is built from a list of measured and predicted phases of these elements, in the same method. Most of those were relaxed by a learned potential and then loosely by DFT, which in a few left the potential's cell as it was.", "In our tests the cohesive energies of 22 transition metals missed by 0.4 eV per atom on average, and a compound carries its elements' errors in proportion.", "The states at the Fermi level are averaged over about 0.1 eV.", "The formation energy is relative to bcc Nb and grey Sn.", "r²SCAN puts grey tin, the reference for Sn, about 0.1 eV per atom too far below white tin, the metal (against the real difference in Mehl et al., arXiv:2010.07168). So a metal's formation energy can be about 0.1 eV too high for each Sn atom, as our fit to measured intermetallics also finds, with a wide scatter. That changes its energy above the hull only where elemental Sn is a competing phase."], "caution": "Some of these results are doubtful; see the notes after them.", "structure": {"cell": {"a": 5.304}, "sites": [["Nb", "6c", 0.25, 0, 0.5], ["Sn", "2a", 0, 0, 0]], "relaxed_in": "r²SCAN", "before_relaxation": {"source": "a measured one from the Crystallography Open Database", "space_group": "Pm-3n", "cell": {"a": 5.289}, "sites": [["Nb", "6c", 0.25, 0, 0.5], ["Sn", "2a", 0, 0, 0]]}}, "values": {"formation_energy_eV_per_atom": -0.226, "energy_above_hull_meV_per_atom": 0, "cohesive_energy_eV_per_atom": 5.87, "band_gap_eV": 0.0, "states_at_fermi_level_per_eV_per_atom": 1.38, "unenhanced_sommerfeld_coefficient_mJ_per_K2_per_mol_of_atoms": 3.25, "density_g_per_cm3": 8.84, "volume_Å3_per_atom": 18.65, "magnetic_order": "ferromagnetic", "kind_of_order_is_decided_in_this_method": false, "net_moment_μB_per_formula_unit": 0.52, "formation_energy_with_spin_orbit_eV_per_atom": -0.227, "band_gap_with_spin_orbit_eV": 0.0, "dimensions_of_bonding": 3, "is_polar": false, "nearest_neighbours_Å": {"Nb–Nb": 2.65, "Nb–Sn": 2.97}, "neighbours": {"Nb": "10 Nb (2 at 2.65 and 8 at 3.25 Å) and 4 Sn at 2.97 Å", "Sn": "12 Nb at 2.97 Å [icosahedron]"}, "lowest_mixture_of_other_formulas": [{"formula": "Nb5Sn", "space_group": "Cmmm", "share_of_atoms": 0.5, "formation_energy_eV_per_atom": -0.123, "structure_is_from": "Alexandria"}, {"formula": "Nb2Sn", "space_group": "I4/mmm", "share_of_atoms": 0.5, "formation_energy_eV_per_atom": -0.192, "structure_is_from": "Alexandria"}], "energy_above_that_mixture_meV_per_atom": -69}, "measured": ["Measured at an unlisted temperature: a = 5.289 Å (Transactions of the Metallurgical Society of AIME 230, 1494, 1964; COD 1523423). The relaxed volume is 0.8% larger.", "The measured bulk modulus is 160 GPa, at 300 K (quoted by Lu and Klein, arXiv:cond-mat/9704251, 1997).", "The measured electron–phonon coupling is 1.57, from superconducting tunnelling spectra (assessed by Paudel and Gurevich, arXiv:2608.29842, 2026).", "The measured superconducting critical temperature is 18.1 K, by four-point resistivity, on a polycrystal (Marz et al., arXiv:1006.3124, 2010).", "The measured Sommerfeld coefficient is 54.8 mJ/K² per mole of formula units, below 22 K, by relaxation calorimetry, on a polycrystal (Guritanu et al., arXiv:cond-mat/0403590, 2004).", "The measured elastic constants are C₁₁ = 253.8 GPa and C₁₂ = 112.4 GPa, at 300 K, on a single crystal (quoted by Scheuerlein et al., CERN-ACC-2015-0022, 2015).", "The measured elastic constant C₄₄ is 39.6 GPa, at 300 K (quoted by Lu and Klein, arXiv:cond-mat/9704251, 1997).", "Measured: Sommerfeld coefficient 13.7 mJ/(K²·mol of atoms) (A15).", "Measured: band gap 0 eV (A15, a metal, no gap).", "Measured: density 8.95 g/cm³ (Cr3Si type).", "Measured: density 8.92 g/cm³.", "Measured on NbSn0.3333 (alloy, Pm-3n): formation enthalpy -21.59 kJ/mol, or -0.1678 eV/atom (298 K, Knudsen effusion mass spectrometry at high temperature).", "Measured on NbSn0.3333 (alloy, Pm-3n): formation enthalpy -21.59 kJ/mol (298 K, Knudsen effusion mass spectrometry at high temperature).", "Measured: volume 18.42 Å³/atom (diffraction).", "Measured: volume 18.49 Å³/atom (diffraction)."], "notes_on_the_results": {"notes": ["Learned potentials relaxed some other structures of this formula and put them higher, and DFT didn't calculate them. The nearest is in space group P6_3/mmc, and is estimated to lie about 110 meV per atom higher.", "The relaxed crystal is itself among the listed phases, one from the Materials Project, and the Materials Project or the COD lists a sample in its space group.", "The magnetic order is undecided, since the lowest states are too close to rank with confidence. DFT often gives a metal weak moments that the real one lacks, so this one's may not be real.", "Its states at the Fermi level have no value with spin–orbit coupling, since the ground state and the further runs with it and without it don't all have the same net moment, which may or may not be the coupling's doing."]}, "run_times": {"relaxation_and_ground_state": ["The learned potential PET-MAD, first guess at the structure, which DFT may not use (8 atoms): 15 s on 4 vCPUs (AMD EPYC).", "r²SCAN single point, 10 runs: from 4 s (8 atoms, 54 k-points, spin-polarised) to 36 s (16 atoms, 128 k-points, spin-polarised, light settings) on 4 vCPUs, summing to 2.3 min.", "r²SCAN relaxation (8 atoms, 256 k-points, spin-polarised, 4 steps): 30 s on 4 vCPUs (AMD EPYC 7R32).", "r²SCAN single point with band energies, 2 runs (8 atoms, 686 k-points, bands at 68 k-points, spin-polarised): 17 to 25 s each on 4 vCPUs.", "r²SCAN single point with density of states (8 atoms, 128 k-points, 1,024-point k-mesh for the density of states, spin-polarised): 12 s on 4 vCPUs (AMD EPYC 9R05).", "r²SCAN single point with density of states (8 atoms, 128 k-points, 1,024-point k-mesh for the density of states, spin-polarised): 6 s on 16 vCPUs (AMD EPYC).", "r²SCAN+SOC single point with density of states (8 atoms, 128 k-points, 1,024-point k-mesh for the density of states): 5.0 min on 4 vCPUs (Intel Xeon Platinum 8488C).", "Together these used 37 vCPU-minutes."]}}